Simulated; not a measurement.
{"formula": "Al2(CN2)3", "space_group": "R-3c", "property": "surface energy and band edges", "of": {"face": "(0 1 -1 2)", "termination": "N, with C at 0.48 Å beneath it as cut"}, "method": {"name": "r²SCAN on a slab, with HSE06 for the band edges that are marked so", "program": "dft", "known_error": "In our tests on ten faces, ionisation energies were on average 0.4 eV off in HSE06 and 0.8 in r²SCAN, and up to 1.1 and 1.7 too low (MgO), and seven faces' affinities 0.3 and 0.4 eV off on average, and up to 0.9 and 1.2; the surface energy is untested."}, "notes": ["The band edges are the crystal's own, and leave out the face's states in the gap.", "The cut breaks 7.6 Al–N (1.98 Å) bonds per nm², for the two new faces together.", "The slab is bare and stoichiometric. A learned potential (PET-OMat) chose its cut and starting positions, from which r²SCAN relaxed it, with its middle held. A reconstruction may have been missed.", "The remaining notes are on the crystal's structure and ground state.", "The gap in r²SCAN is typically 20 to 30% too narrow, by our tests."], "values": {"surface_energy_J_per_m2": 0.54, "ionisation_energy_eV": 7.11, "electron_affinity_eV": 3.7, "ionisation_energy_hse06_eV": 7.62, "electron_affinity_hse06_eV": 3.44, "gap_at_face_eV": 3.15, "filled_surface_states_above_valence_top_eV": 0.26, "tensile_surface_stress_averaged_over_directions_N_per_m": 0.2, "outer_atoms_move_out_from_slab_middle_A": {"N": -0.19}}, "structure": {"cell": {"a": 5.429, "c": 27.472}, "sites": [["Al", "12c", 0, 0, 0.1652], ["C", "18e", 0.3137, 0, 0.25], ["N", "36f", 0.001, 0.3874, 0.54]], "relaxed_in": "r²SCAN", "starting_structure": "a calculated one from the Alexandria database", "slab": {"atoms": 110, "thickness_A": 22.2, "surface_cell": {"a": 5.43, "b": 9.68, "gamma": 90.0}}}, "ground_state": {"method": "r²SCAN", "program": "dft", "energy_above_hull_meV_per_atom": 70, "magnetic_order": "none"}, "run_times": {"this_property": ["The learned potential PET-OMat, first guess at the structure, which DFT may not use (22 atoms): 10 s on 4 vCPUs (Intel Xeon).", "The learned potential PET-OMat, screening and relaxations of candidate slabs, 4 runs: from 2.9 min (at most 128 atoms, 1 face) to 13 min (at most 128 atoms, 12 faces) on 16 vCPUs (AMD EPYC), summing to 26 min.", "r²SCAN relaxation in a fixed cell, 3 runs (cell with vacuum): from 26 s (66 atoms, 6 k-points, 6 steps) to 1.7 min (88 atoms, 4 k-points, 7 steps) on 4 vCPUs, summing to 2.7 min.", "r²SCAN relaxation in a fixed cell, 3 runs (cell with vacuum): from 27 s (110 atoms, 6 k-points, 5 steps) to 39 s (132 atoms, 4 k-points, 6 steps) on 16 vCPUs (AMD EPYC), summing to 98 s.", "r²SCAN single point, 6 runs: from 7 s (22 atoms, 72 k-points) to 47 s (88 atoms, 9 k-points, cell with vacuum) on 4 vCPUs, summing to 3.0 min.", "r²SCAN single point, 6 runs (cell with vacuum): from 6 s (66 atoms, 6 k-points) to 45 s (132 atoms, 9 k-points) on 16 vCPUs (AMD EPYC), summing to 2.4 min.", "r²SCAN single point with band energies, 3 runs (cell with vacuum): from 57 s (110 atoms, 12 k-points, bands at 18 k-points) to 73 s (132 atoms, 9 k-points, bands at 14 k-points) on 16 vCPUs (AMD EPYC), summing to 3.1 min.", "r²SCAN single point with band energies, 2 runs (22 atoms, bands at 1 k-point): 9 s (25 k-points) and 9 s (32 k-points) on 4 vCPUs (AMD EPYC).", "HSE06 single point with band energies (22 atoms, 25 k-points, bands at 2 k-points): 13 s on 16 vCPUs (AMD EPYC).", "HSE06 single point, 3 runs (cell with vacuum): from 48 s (66 atoms, 6 k-points) to 83 s (88 atoms, 4 k-points) on 16 vCPUs (AMD EPYC), summing to 3.2 min.", "Together these used 10 vCPU-hours.", "These runs were for 3 cuts of its faces together."]}}